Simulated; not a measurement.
{"formula": "Ti3Co2Ag", "space_group": "P4/mmm", "property": "magnetocrystalline anisotropy and orbital moments", "method": {"name": "r²SCAN with spin–orbit coupling, in the projected form, by second variation, summed by tetrahedra", "program": "dft", "known_error": "On 20 ferromagnetic metals in our tests, given their measured structures and orders, it had the measured easy direction for 16 and the anisotropy constant within a factor of two for 10, but another order can reverse its sign. r²SCAN has no unique form for spins that can tilt. On 60 random magnets with small cells, in the DFT code but with smearing, older PAW data and coarser k-meshes, the spin–orbit part in its multicollinear form, which we trust less, differed from the projected form's by a median of 21%, and had the other sign for 6. In the projected form, second variation came within 10% of self-consistent runs for 56 of the 58 of those that had both."}, "notes": ["The anisotropy is for 0 K, and includes the dipolar energy. We haven't tested the orbital moments against measurements.", "An element's sites are numbered as they come in the structure.", "The remaining notes are on the crystal's structure and ground state.", "r²SCAN puts the magnetic metals Cr, Fe and Co too low in energy beside many of their compounds, so one that has been made can seem unstable, most of all where that element is among its competing phases.", "r²SCAN can give a metal moments that are too large, or that the real one lacks, and can choose the wrong order."], "caution": "Some of these results are doubtful; see the notes after them.", "values": {"anisotropy_constant_MJ_per_m3": 0.026, "anisotropy_energy_meV_per_magnetic_atom": 0.007, "easy_axis": "c", "direction_is_clear_of_the_k_point_error": false, "spin_magnetisation_T": 0.37, "orbital_moments_μB": {"spins along c": {"Ti1": -0.011, "Co": 0.042, "Ag": 0.002}, "spins along a": {"Ti1": -0.01, "Co": 0.04, "Ag": -0.003}}}, "structure": {"cell": {"a": 2.93, "c": 10.211}, "sites": [["Ti", "1a", 0, 0, 0], ["Ti", "2g", 0, 0, 0.2988], ["Co", "2h", 0.5, 0.5, 0.1455], ["Ag", "1d", 0.5, 0.5, 0.5]], "relaxed_in": "r²SCAN", "starting_structure": "a guess, made by putting other elements into a known structure and scaling its cell"}, "ground_state": {"method": "r²SCAN", "program": "dft", "energy_above_hull_meV_per_atom": 72, "magnetic_order": "ferromagnetic"}, "notes_on_the_results": {"notes": ["Spin–orbit coupling is added to the collinear state by second variation. In r²SCAN the spin moments within atomic spheres are Ti1 −0.31, Ti2 0.29, Co 1.34, Ag 0.04 μB. The magnetic atoms are taken to be those of Co.", "The easy axis comes out as c. Spins at right angles to it, along a, cost 0.0070 meV per magnetic atom more, so K = 0.0256 MJ/m³, to within about 0.0199 from the k-points and how they are summed. K is too near its error, so which direction is easier isn't settled.", "In meV per magnetic atom, the energy along a less that along c is made of +0.0147 from spin–orbit coupling in second variation with smearing, −0.0027 from removing the smearing and −0.0050 from the dipolar fields between the atoms (without a sample's shape). Half the change in each element's spin–orbit energy is Ti +0.0082, Co +0.0129, Ag −0.0069. That splits what two elements cause together equally between them, and would add up to the first part if second order were exact.", "Orbital moments are means over a site's atoms, projected on orthogonalised (Löwdin) atomic orbitals, in second variation, and positive where parallel to the atom's spin.", "The anisotropy field 2|K|/M would be 0.171 T and the hardness 0.48, but no field, magnetic hardness or energy product is given as a value, since K's sign isn't settled.", "The dipolar part is summed over the spin density of the run without spin–orbit coupling. It leaves out each atom's field on itself, taking an atom to be all the points that lie nearest to it. With touching spheres as the atoms, it would be −0.0052 meV per magnetic atom, in place of −0.0050.", "In its projected form, r²SCAN sees the spin density only along the direction that is being tested, so a tilt of the spins away from that direction has no exchange field.", "The finest k-mesh has 3,888 points. The directions' energies are summed on it by tetrahedra, which have no smearing but converge more slowly with the k-mesh. The density, the spin and orbital moments and the elements' shares have a Gaussian smearing of 0.1 eV. The PAW data and the cutoff, of 561 eV, are the defaults of the DFT code."]}, "run_times": {"this_property": ["r²SCAN single point (6 atoms, 486 k-points, spin-polarised): 15 s on 4 vCPUs (Intel Xeon).", "NumPy and SciPy, dipolar sum over the spin density: 3 s on 4 vCPUs (Intel Xeon).", "r²SCAN single point with force-theorem magnetic anisotropy, continued from the converged state (6 atoms, 486 k-points, 3,888-point k-mesh for the non-self-consistent bands, spin-polarised): 2.1 min on 4 vCPUs (Intel Xeon).", "Together these used 9.5 vCPU-minutes."]}}